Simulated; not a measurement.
{"formula": "RhSbO4", "space_group": "I4_1md", "property": "surface energy and band edges", "of": {"face": "(1 0 1)", "terminations": ["Sb, with O at 0.91 Å beneath it as cut", "O, with RhO2 at 0.26 Å beneath it as cut"]}, "method": {"name": "r²SCAN on a slab, with HSE06 for the band edges that are marked so", "program": "dft", "known_error": "In our tests on ten faces, ionisation energies were on average 0.4 eV off in HSE06 and 0.8 in r²SCAN, and up to 1.1 and 1.7 too low (MgO), and seven faces' affinities 0.3 and 0.4 eV off on average, and up to 0.9 and 1.2; the surface energy is untested."}, "notes": ["The band edges given are the crystal's own.", "The surface stress is rough: in our test on one face of a metal, it went from 0.8 to 1.9 N/m with the mesh and the thickness.", "The cut breaks 13.5 Sb–O (1.97 to 2.02 Å) and 3.4 Rh–O (2.01 Å) bonds per nm², for the two new faces together.", "The slab's two sides differ, so its energy and stress are their means, and any pair of numbers is in the order of the terminations.", "The slab is bare and stoichiometric. A learned potential (PET-OMat) chose its cut and starting positions, from which r²SCAN relaxed it, with its middle held. A reconstruction may have been missed.", "The values leave out spin–orbit coupling."], "caution": "Some of these results are doubtful; see the notes after them.", "values": {"mean_surface_energy_J_per_m2": 1.89, "ionisation_energy_eV": [4.58, 6.9], "electron_affinity_eV": [3.85, 6.16], "ionisation_energy_hse06_eV": [4.95, 7.63], "electron_affinity_hse06_eV": [2.96, 5.65], "work_function_eV": [4.5, 6.81], "mean_tensile_surface_stress_averaged_over_directions_N_per_m": 0.5, "outer_atoms_move_out_from_slab_middle_A": [{"Sb": -0.14}, {"O": -0.14}]}, "structure": {"cell": {"a": 6.553, "c": 6.245}, "sites": [["Rh", "4a", 0, 0, 0], ["Sb", "4a", 0, 0, 0.4926], ["O", "8b", 0, 0.192, 0.7406], ["O", "8b", 0, 0.1924, 0.2511]], "relaxed_in": "r²SCAN", "starting_structure": "a calculated one from the Materials Project", "slab": {"atoms": 60, "thickness_A": 22.6, "surface_cell": {"a": 5.59, "b": 5.59, "gamma": 108.2}}}, "ground_state": {"method": "r²SCAN", "program": "dft", "energy_above_hull_meV_per_atom": 0, "magnetic_order": "none"}, "notes_on_the_results": {"notes": ["The slab has no gap, because its faces have states of their own or charge passes between them. Moments or a larger reconstruction could open a gap and lower the energy.", "The band edges in HSE06 rest on its gap for the crystal, of 1.98 eV. In our tests on eight semiconductors of Ru or Ir, HSE06's gaps were 0.3 eV wider than measured on average, and r²SCAN's were the nearer in six.", "HSE06 was run on a mesh that is coarse for a slab with no gap, so its band edges are less sure.", "HSE06 changes the step in potential across the face by 0.7 eV, far more than usual, so its band edges are less sure.", "Another cut of this face gives 1.71 J/m², as the mean of its two sides.", "The remaining notes are on the crystal's structure and ground state.", "An estimate puts this formula's other structure higher. It rests on a stored DFT result in the DFT code's r²SCAN+D4, shifted by a fit to the scale of the DFT code's r²SCAN. Only the shift depends on a structure that a learned potential relaxed.", "In our tests on compounds of Rh, Ir, Pd, Pt or Au with oxygen or a halogen, so narrow a gap in r²SCAN was typically 45 to 65% narrower than HSE06's, which may itself be too wide."]}, "run_times": {"this_property": ["The learned potential PET-OMat, first guess at the structure, which DFT may not use (12 atoms): 15 s on 4 vCPUs (Intel Xeon).", "The learned potential PET-OMat, screening and relaxations of candidate slabs, 3 runs (at most 128 atoms): from 47 s (1 face) to 4.1 min (13 faces) on 16 vCPUs (Intel Xeon), summing to 7.5 min.", "r²SCAN relaxation in a fixed cell, 11 runs (cell with vacuum): from 21 s (36 atoms, 16 k-points, 5 steps) to 8.5 min (120 atoms, 28 k-points, 7 steps) on 16 vCPUs, summing to 17 min.", "r²SCAN single point, 17 runs: from 16 s (36 atoms, 36 k-points, cell with vacuum) to 3.9 min (120 atoms, 50 k-points, cell with vacuum) on 16 vCPUs, summing to 27 min.", "r²SCAN single point, 5 runs: from 20 s (12 atoms, 288 k-points) to 88 s (24 atoms, 144 k-points) on 4 vCPUs (Intel Xeon), summing to 3.4 min.", "r²SCAN single point with band energies, 3 runs (cell with vacuum): from 1.7 min (72 atoms, 81 k-points, bands at 16 k-points) to 4.7 min (120 atoms, 50 k-points, bands at 22 k-points) on 16 vCPUs, summing to 8.1 min.", "r²SCAN single point with band energies, 2 runs (12 atoms, bands at 1 k-point): 6 s (5×5×5 k-mesh) and 8 s (192 k-points) on 4 vCPUs (Intel Xeon).", "HSE06 single point with band energies (12 atoms, 5×5×5 k-mesh, bands at 5 k-points): 43 s on 16 vCPUs (Intel Xeon).", "HSE06 single point, 4 runs (cell with vacuum): from 29 s (36 atoms, 9 k-points) to 5.4 min (72 atoms, 8 k-points) on 16 vCPUs, summing to 12 min.", "Together these used 20 vCPU-hours.", "These runs were for 4 cuts of its faces together."]}}